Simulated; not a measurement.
{"series": "Core levels after adsorption of NEt3 on the metals, nitrides and oxides that meet in selective deposition", "what_changes": "the surface", "about": "These values are gathered from the members' own records, and the series may have further members that aren't given here. A pair of members is compared in the methods that have both. The methods disagree on it if two put it in opposite orders, each by more than any stated margin, and it's otherwise too close to tell if one is within that margin. Signs are counted likewise. A percentage is null where the mean size is within the margin. Agreement between methods doesn't show that they're right.", "quantities": [{"quantity": "N 1s binding energy from the Fermi level, in eV", "methods_and_checks": ["Plane-wave PAW DFT in VASP 6.6.1, as the difference of total energies with and without a core hole, corrected on a surface for the hole's periodic images. Each functional takes the same structure, which r²SCAN+rVV10 in our DFT code relaxed, mostly from a learned potential's proposal. Each element's binding energies are tied to one measured line, so the functionals' agreement on their size shows little, and it's their changes between members that test them. The runs have a frozen core, and on our test molecules r²SCAN's 2p shifts of Al, Si, P and S were on average 6 to 7% larger than all-electron PySCF's, by up to 0.6 eV, and some metals' were off by as large a share or more. A small shift whose initial- and final-state parts nearly cancel can be off by a larger one. A member with unlike atoms of an element gives the sort that its note names. Unless the quantity names an element, that atom can be of another element from one member to the next, as the one that binds comes first. Outside metals each face has its own zero, its vacuum level, so a change of binding energy between faces includes that of their potentials, and spectra wouldn't show it as it stands. Members can differ in their site and coverage, and their own records have the known errors."], "members": [{"member": "bare Cu(111)", "note": "1s of N in NEt3 (which has no bond to the surface), bonded to 3 C; its own record has a doubt; its sort is unchecked against measurements", "r²SCAN": 398.91, "RPBE": 398.95, "PBEsol": 398.99}, {"member": "bare Co(0001)", "note": "1s of N in NEt3, bonded to 3 C, and to Co of the surface; its own record has a doubt; its sort is unchecked against measurements. With a hole in every cell the work function is under 2 eV, so the species probably draws too many electrons.", "r²SCAN": 399.61, "RPBE": 399.68, "PBEsol": 399.73}, {"member": "bare Ru(0001)", "note": "1s of N in NEt3, bonded to 3 C, and to Ru of the surface; its sort is unchecked against measurements", "r²SCAN": 399.89, "RPBE": 399.89, "PBEsol": 399.96}, {"member": "Ru(0001), with a quarter layer of O in hcp hollows (2×2)", "note": "1s of N in NEt3, bonded to 3 C; its sort is unchecked against measurements", "r²SCAN": 398.67, "RPBE": 398.73, "PBEsol": 398.79}, {"member": "bare Mo(110)", "note": "1s of N in NEt3, bonded to 3 C, and to Mo of the surface; its sort is unchecked against measurements", "r²SCAN": 400.12, "RPBE": 400.12, "PBEsol": 400.18}, {"member": "bare W(110)", "note": "1s of N in NEt3, bonded to 3 C, and to W of the surface; its sort is unchecked against measurements", "r²SCAN": 400.04, "RPBE": 400.07, "PBEsol": 400.16}, {"member": "bare TiN(100)", "note": "1s of N in NEt3, bonded to 3 C, and to Ti of the surface; its own record has a doubt; its sort is unchecked against measurements. With a hole in every cell the work function is under 2 eV, so the species probably draws too many electrons.", "r²SCAN": 401.03, "RPBE": 400.93, "PBEsol": 400.97}], "agreement": {"margin": 0.1, "all methods": {"on_each_member's_sign": {"agree": 7, "disagree": 0}, "on_each_pair's_order": {"agree": 20, "disagree": 0, "too_close_to_tell": 1}}, "RPBE against r²SCAN": {"on_each_member's_sign": {"agree": 7, "disagree": 0}, "on_each_pair's_order": {"agree": 20, "disagree": 0, "too_close_to_tell": 1}, "mean_difference": 0.0143, "mean_absolute_difference_as_percent_of_the_mean_size": 0.0, "mean_absolute_difference_in_changes_between_members_as_percent_of_their_mean_size": 6.7}, "PBEsol against r²SCAN": {"on_each_member's_sign": {"agree": 7, "disagree": 0}, "on_each_pair's_order": {"agree": 20, "disagree": 0, "too_close_to_tell": 1}, "mean_difference": 0.0729, "mean_absolute_difference_as_percent_of_the_mean_size": 0.0, "mean_absolute_difference_in_changes_between_members_as_percent_of_their_mean_size": 7.2}}}, {"quantity": "shift from free NEt3's N bonded to 3 C, in eV", "methods_and_checks": ["Plane-wave PAW DFT in VASP 6.6.1, as the difference of total energies with and without a core hole, corrected on a surface for the hole's periodic images. Each functional takes the same structure, which r²SCAN+rVV10 in our DFT code relaxed, mostly from a learned potential's proposal. Each element's binding energies are tied to one measured line, so the functionals' agreement on their size shows little, and it's their changes between members that test them. The runs have a frozen core, and on our test molecules r²SCAN's 2p shifts of Al, Si, P and S were on average 6 to 7% larger than all-electron PySCF's, by up to 0.6 eV, and some metals' were off by as large a share or more. A small shift whose initial- and final-state parts nearly cancel can be off by a larger one. A member with unlike atoms of an element gives the sort that its note names. Unless the quantity names an element, that atom can be of another element from one member to the next, as the one that binds comes first. Outside metals each face has its own zero, its vacuum level, so a change of binding energy between faces includes that of their potentials, and spectra wouldn't show it as it stands. Members can differ in their site and coverage, and their own records have the known errors."], "members": [{"member": "bare Cu(111)", "note": "1s of N in NEt3 (which has no bond to the surface), bonded to 3 C; counted from free NEt3's N bonded to 3 C; its own record has a doubt; its sort is unchecked against measurements", "r²SCAN": -0.41, "RPBE": -0.59, "PBEsol": -0.42}, {"member": "bare Co(0001)", "note": "1s of N in NEt3, bonded to 3 C, and to Co of the surface; counted from free NEt3's N bonded to 3 C; its own record has a doubt; its sort is unchecked against measurements. With a hole in every cell the work function is under 2 eV, so the species probably draws too many electrons.", "r²SCAN": 0.46, "RPBE": 0.31, "PBEsol": 0.49}, {"member": "bare Ru(0001)", "note": "1s of N in NEt3, bonded to 3 C, and to Ru of the surface; counted from free NEt3's N bonded to 3 C; its sort is unchecked against measurements", "r²SCAN": 0.77, "RPBE": 0.61, "PBEsol": 0.8}, {"member": "Ru(0001), with a quarter layer of O in hcp hollows (2×2)", "note": "1s of N in NEt3, bonded to 3 C; counted from free NEt3's N bonded to 3 C; its sort is unchecked against measurements", "r²SCAN": -0.29, "RPBE": -0.4, "PBEsol": -0.25}, {"member": "bare Mo(110)", "note": "1s of N in NEt3, bonded to 3 C, and to Mo of the surface; counted from free NEt3's N bonded to 3 C; its sort is unchecked against measurements", "r²SCAN": 0.59, "RPBE": 0.41, "PBEsol": 0.58}, {"member": "bare W(110)", "note": "1s of N in NEt3, bonded to 3 C, and to W of the surface; counted from free NEt3's N bonded to 3 C; its sort is unchecked against measurements", "r²SCAN": 0.79, "RPBE": 0.6, "PBEsol": 0.74}, {"member": "bare TiN(100)", "note": "1s of N in NEt3, bonded to 3 C, and to Ti of the surface; counted from free NEt3's N bonded to 3 C; its own record has a doubt; its sort is unchecked against measurements. With a hole in every cell the work function is under 2 eV, so the species probably draws too many electrons.", "r²SCAN": -0.44, "RPBE": -0.59, "PBEsol": -0.46}, {"member": "hydroxylated monoclinic HfO₂(-111), with 2.3 terminal OH and 2.3 bridging OH per nm²", "note": "1s of N in NEt3, bonded to 3 C, and to Hf of the surface; counted from free NEt3's N bonded to 3 C; its sort is unchecked against measurements", "r²SCAN": 0.39, "HSE06": 0.43, "PBEsol": 0.34}, {"member": "amorphous SiO₂ with 4.1 OH per nm²", "note": "1s of N in NEt3 (which has no bond to the surface), bonded to 3 C; counted from free NEt3's N bonded to 3 C; its sort is unchecked against measurements", "r²SCAN": 0.65, "HSE06": 0.66, "PBEsol": 0.62}, {"member": "α-cristobalite SiO₂(101) with 4.9 single silanols per nm²", "note": "1s of N in NEt3 (which has no bond to the surface), bonded to 3 C; counted from free NEt3's N bonded to 3 C; its sort is unchecked against measurements", "r²SCAN": 1.0, "HSE06": 1.0, "PBEsol": 0.97}], "agreement": {"margin": 0.1, "all methods": {"on_each_member's_sign": {"agree": 10, "disagree": 0}, "on_each_pair's_order": {"agree": 40, "disagree": 0, "too_close_to_tell": 5}}, "PBEsol against r²SCAN": {"on_each_member's_sign": {"agree": 10, "disagree": 0}, "on_each_pair's_order": {"agree": 40, "disagree": 0, "too_close_to_tell": 5}, "mean_difference": -0.01, "mean_absolute_difference_as_percent_of_the_mean_size": 5.2, "mean_absolute_difference_in_changes_between_members_as_percent_of_their_mean_size": 6.3}, "RPBE against r²SCAN": {"on_each_member's_sign": {"agree": 7, "disagree": 0}, "on_each_pair's_order": {"agree": 18, "disagree": 0, "too_close_to_tell": 3}, "mean_difference": -0.16, "mean_absolute_difference_as_percent_of_the_mean_size": 29.9, "mean_absolute_difference_in_changes_between_members_as_percent_of_their_mean_size": 4.8}, "HSE06 against r²SCAN": {"on_each_member's_sign": {"agree": 3, "disagree": 0}, "on_each_pair's_order": {"agree": 3, "disagree": 0}, "mean_difference": 0.0167, "mean_absolute_difference_as_percent_of_the_mean_size": 2.5, "mean_absolute_difference_in_changes_between_members_as_percent_of_their_mean_size": 6.6}}}, {"quantity": "C 1s binding energy from the Fermi level, in eV", "methods_and_checks": ["Plane-wave PAW DFT in VASP 6.6.1, as the difference of total energies with and without a core hole, corrected on a surface for the hole's periodic images. Each functional takes the same structure, which r²SCAN+rVV10 in our DFT code relaxed, mostly from a learned potential's proposal. Each element's binding energies are tied to one measured line, so the functionals' agreement on their size shows little, and it's their changes between members that test them. The runs have a frozen core, and on our test molecules r²SCAN's 2p shifts of Al, Si, P and S were on average 6 to 7% larger than all-electron PySCF's, by up to 0.6 eV, and some metals' were off by as large a share or more. A small shift whose initial- and final-state parts nearly cancel can be off by a larger one. A member with unlike atoms of an element gives the sort that its note names. Unless the quantity names an element, that atom can be of another element from one member to the next, as the one that binds comes first. Outside metals each face has its own zero, its vacuum level, so a change of binding energy between faces includes that of their potentials, and spectra wouldn't show it as it stands. Members can differ in their site and coverage, and their own records have the known errors."], "members": [{"member": "bare Cu(111)", "note": "1s of C in NEt3 (which has no bond to the surface), bonded to 2 H, N and C; its own record has a doubt; its sort is unchecked against measurements", "r²SCAN": 285.33, "RPBE": 285.34, "PBEsol": 285.3}, {"member": "bare Co(0001)", "note": "1s of C in NEt3, bonded to 2 H, N and C; its own record has a doubt; its sort is unchecked against measurements. With a hole in every cell the work function is under 2 eV, so the species probably draws too many electrons.", "r²SCAN": 285.89, "RPBE": 285.9, "PBEsol": 285.83}, {"member": "bare Ru(0001)", "note": "1s of C in NEt3, bonded to 2 H, N and C; its sort is unchecked against measurements", "r²SCAN": 285.76, "RPBE": 285.71, "PBEsol": 285.66}, {"member": "Ru(0001), with a quarter layer of O in hcp hollows (2×2)", "note": "1s of C in NEt3, bonded to 2 H, N and C; the mean of 2 at 285.36 and 1 at 285.17 in r²SCAN; its sort is unchecked against measurements", "r²SCAN": 285.29, "RPBE": 285.32, "PBEsol": 285.29}, {"member": "bare Mo(110)", "note": "1s of C in NEt3, bonded to 2 H, N and C; its sort is unchecked against measurements", "r²SCAN": 285.83, "RPBE": 285.78, "PBEsol": 285.74}, {"member": "bare W(110)", "note": "1s of C in NEt3, bonded to 2 H, N and C; its sort is unchecked against measurements", "r²SCAN": 285.71, "RPBE": 285.68, "PBEsol": 285.67}, {"member": "bare TiN(100)", "note": "1s of C in NEt3, bonded to 2 H, N and C; its own record has a doubt; its sort is unchecked against measurements. With a hole in every cell the work function is under 2 eV, so the species probably draws too many electrons.", "r²SCAN": 287.22, "RPBE": 287.08, "PBEsol": 287.04}], "agreement": {"margin": 0.1, "all methods": {"on_each_member's_sign": {"agree": 7, "disagree": 0}, "on_each_pair's_order": {"agree": 16, "disagree": 0, "too_close_to_tell": 5}}, "RPBE against r²SCAN": {"on_each_member's_sign": {"agree": 7, "disagree": 0}, "on_each_pair's_order": {"agree": 16, "disagree": 0, "too_close_to_tell": 5}, "mean_difference": -0.0314, "mean_absolute_difference_as_percent_of_the_mean_size": 0.0, "mean_absolute_difference_in_changes_between_members_as_percent_of_their_mean_size": 9.8}, "PBEsol against r²SCAN": {"on_each_member's_sign": {"agree": 7, "disagree": 0}, "on_each_pair's_order": {"agree": 16, "disagree": 0, "too_close_to_tell": 5}, "mean_difference": -0.0714, "mean_absolute_difference_as_percent_of_the_mean_size": 0.0, "mean_absolute_difference_in_changes_between_members_as_percent_of_their_mean_size": 10.4}}}, {"quantity": "shift from free NEt3's C bonded to 2 H, N and C, in eV", "methods_and_checks": ["Plane-wave PAW DFT in VASP 6.6.1, as the difference of total energies with and without a core hole, corrected on a surface for the hole's periodic images. Each functional takes the same structure, which r²SCAN+rVV10 in our DFT code relaxed, mostly from a learned potential's proposal. Each element's binding energies are tied to one measured line, so the functionals' agreement on their size shows little, and it's their changes between members that test them. The runs have a frozen core, and on our test molecules r²SCAN's 2p shifts of Al, Si, P and S were on average 6 to 7% larger than all-electron PySCF's, by up to 0.6 eV, and some metals' were off by as large a share or more. A small shift whose initial- and final-state parts nearly cancel can be off by a larger one. A member with unlike atoms of an element gives the sort that its note names. Unless the quantity names an element, that atom can be of another element from one member to the next, as the one that binds comes first. Outside metals each face has its own zero, its vacuum level, so a change of binding energy between faces includes that of their potentials, and spectra wouldn't show it as it stands. Members can differ in their site and coverage, and their own records have the known errors."], "members": [{"member": "bare Cu(111)", "note": "1s of C in NEt3 (which has no bond to the surface), bonded to 2 H, N and C; counted from free NEt3's C bonded to 2 H, N and C; its own record has a doubt; its sort is unchecked against measurements", "r²SCAN": -0.86, "RPBE": -1.03, "PBEsol": -0.87}, {"member": "bare Co(0001)", "note": "1s of C in NEt3, bonded to 2 H, N and C; counted from free NEt3's C bonded to 2 H, N and C; its own record has a doubt; its sort is unchecked against measurements. With a hole in every cell the work function is under 2 eV, so the species probably draws too many electrons.", "r²SCAN": -0.14, "RPBE": -0.3, "PBEsol": -0.16}, {"member": "bare Ru(0001)", "note": "1s of C in NEt3, bonded to 2 H, N and C; counted from free NEt3's C bonded to 2 H, N and C; its sort is unchecked against measurements", "r²SCAN": -0.24, "RPBE": -0.41, "PBEsol": -0.26}, {"member": "Ru(0001), with a quarter layer of O in hcp hollows (2×2)", "note": "1s of C in NEt3, bonded to 2 H, N and C; the mean of 2 at -0.48 and 1 at -0.67 in r²SCAN; counted from free NEt3's C bonded to 2 H, N and C; its sort is unchecked against measurements", "r²SCAN": -0.54, "RPBE": -0.64, "PBEsol": -0.51}, {"member": "bare Mo(110)", "note": "1s of C in NEt3, bonded to 2 H, N and C; counted from free NEt3's C bonded to 2 H, N and C; its sort is unchecked against measurements", "r²SCAN": -0.58, "RPBE": -0.76, "PBEsol": -0.61}, {"member": "bare W(110)", "note": "1s of C in NEt3, bonded to 2 H, N and C; counted from free NEt3's C bonded to 2 H, N and C; its sort is unchecked against measurements", "r²SCAN": -0.42, "RPBE": -0.62, "PBEsol": -0.51}, {"member": "bare TiN(100)", "note": "1s of C in NEt3, bonded to 2 H, N and C; counted from free NEt3's C bonded to 2 H, N and C; its own record has a doubt; its sort is unchecked against measurements. With a hole in every cell the work function is under 2 eV, so the species probably draws too many electrons.", "r²SCAN": -1.12, "RPBE": -1.28, "PBEsol": -1.15}, {"member": "hydroxylated monoclinic HfO₂(-111), with 2.3 terminal OH and 2.3 bridging OH per nm²", "note": "1s of C in NEt3, bonded to 2 H, N and C; counted from free NEt3's C bonded to 2 H, N and C; its sort is unchecked against measurements", "r²SCAN": -0.48, "HSE06": -0.45, "PBEsol": -0.54}, {"member": "amorphous SiO₂ with 4.1 OH per nm²", "note": "1s of C in NEt3 (which has no bond to the surface), bonded to 2 H, N and C; counted from free NEt3's C bonded to 2 H, N and C; its sort is unchecked against measurements", "r²SCAN": 0.24, "HSE06": 0.24, "PBEsol": 0.18}, {"member": "α-cristobalite SiO₂(101) with 4.9 single silanols per nm²", "note": "1s of C in NEt3 (which has no bond to the surface), bonded to 2 H, N and C; counted from free NEt3's C bonded to 2 H, N and C; its sort is unchecked against measurements", "r²SCAN": 0.47, "HSE06": 0.48, "PBEsol": 0.42}], "agreement": {"margin": 0.1, "all methods": {"on_each_member's_sign": {"agree": 10, "disagree": 0}, "on_each_pair's_order": {"agree": 38, "disagree": 0, "too_close_to_tell": 7}}, "PBEsol against r²SCAN": {"on_each_member's_sign": {"agree": 10, "disagree": 0}, "on_each_pair's_order": {"agree": 38, "disagree": 0, "too_close_to_tell": 7}, "mean_difference": -0.034, "mean_absolute_difference_as_percent_of_the_mean_size": 7.9, "mean_absolute_difference_in_changes_between_members_as_percent_of_their_mean_size": 6.8}, "RPBE against r²SCAN": {"on_each_member's_sign": {"agree": 7, "disagree": 0}, "on_each_pair's_order": {"agree": 18, "disagree": 0, "too_close_to_tell": 3}, "mean_difference": -0.163, "mean_absolute_difference_as_percent_of_the_mean_size": 29.2, "mean_absolute_difference_in_changes_between_members_as_percent_of_their_mean_size": 8.1}, "HSE06 against r²SCAN": {"on_each_member's_sign": {"agree": 3, "disagree": 0}, "on_each_pair's_order": {"agree": 3, "disagree": 0}, "mean_difference": 0.0133, "mean_absolute_difference_as_percent_of_the_mean_size": 3.4, "mean_absolute_difference_in_changes_between_members_as_percent_of_their_mean_size": 3.2}}}, {"quantity": "shift from free NEt3's C bonded to 3 H and C, in eV", "methods_and_checks": ["Plane-wave PAW DFT in VASP 6.6.1, as the difference of total energies with and without a core hole, corrected on a surface for the hole's periodic images. Each functional takes the same structure, which r²SCAN+rVV10 in our DFT code relaxed, mostly from a learned potential's proposal. Each element's binding energies are tied to one measured line, so the functionals' agreement on their size shows little, and it's their changes between members that test them. The runs have a frozen core, and on our test molecules r²SCAN's 2p shifts of Al, Si, P and S were on average 6 to 7% larger than all-electron PySCF's, by up to 0.6 eV, and some metals' were off by as large a share or more. A small shift whose initial- and final-state parts nearly cancel can be off by a larger one. A member with unlike atoms of an element gives the sort that its note names. Unless the quantity names an element, that atom can be of another element from one member to the next, as the one that binds comes first. Outside metals each face has its own zero, its vacuum level, so a change of binding energy between faces includes that of their potentials, and spectra wouldn't show it as it stands. Members can differ in their site and coverage, and their own records have the known errors."], "members": [{"member": "bare Cu(111)", "note": "1s of C in NEt3 (which has no bond to the surface), bonded to 3 H and C; counted from free NEt3's C bonded to 3 H and C; its own record has a doubt; its sort is unchecked against measurements. With a hole in every cell the work function is under 2 eV, so the species probably draws too many electrons.", "r²SCAN": -0.59, "RPBE": -0.74, "PBEsol": -0.6}, {"member": "bare Co(0001)", "note": "1s of C in NEt3, bonded to 3 H and C; counted from free NEt3's C bonded to 3 H and C; its own record has a doubt; its sort is unchecked against measurements. With a hole in every cell the work function is under 2 eV, so the species probably draws too many electrons.", "r²SCAN": -0.62, "RPBE": -0.8, "PBEsol": -0.65}, {"member": "bare Ru(0001)", "note": "1s of C in NEt3, bonded to 3 H and C; counted from free NEt3's C bonded to 3 H and C; its own record has a doubt; its sort is unchecked against measurements. With a hole in every cell the work function is under 2 eV, so the species probably draws too many electrons.", "r²SCAN": 0.27, "RPBE": 0.12, "PBEsol": 0.25}, {"member": "Ru(0001), with a quarter layer of O in hcp hollows (2×2)", "note": "1s of C in NEt3, bonded to 3 H and C; counted from free NEt3's C bonded to 3 H and C; its own record has a doubt; its sort is unchecked against measurements. With a hole in every cell the work function is under 2 eV, so the species probably draws too many electrons.", "r²SCAN": -0.19, "RPBE": -0.2, "PBEsol": -0.13}, {"member": "bare Mo(110)", "note": "1s of C in NEt3, bonded to 3 H and C; counted from free NEt3's C bonded to 3 H and C; its own record has a doubt; its sort is unchecked against measurements. With a hole in every cell the work function is under 2 eV, so the species probably draws too many electrons.", "r²SCAN": 0.03, "RPBE": -0.15, "PBEsol": -0.02}, {"member": "bare W(110)", "note": "1s of C in NEt3, bonded to 3 H and C; counted from free NEt3's C bonded to 3 H and C; its own record has a doubt; its sort is unchecked against measurements. With a hole in every cell the work function is under 2 eV, so the species probably draws too many electrons.", "r²SCAN": 0.21, "RPBE": 0.01, "PBEsol": 0.12}, {"member": "bare TiN(100)", "note": "1s of C in NEt3, bonded to 3 H and C; counted from free NEt3's C bonded to 3 H and C; its own record has a doubt; its sort is unchecked against measurements. With a hole in every cell the work function is under 2 eV, so the species probably draws too many electrons.", "r²SCAN": -1.29, "RPBE": -1.48, "PBEsol": -1.33}, {"member": "hydroxylated monoclinic HfO₂(-111), with 2.3 terminal OH and 2.3 bridging OH per nm²", "note": "1s of C in NEt3, bonded to 3 H and C; counted from free NEt3's C bonded to 3 H and C; its sort is unchecked against measurements", "r²SCAN": -0.08, "HSE06": -0.06, "PBEsol": -0.13}, {"member": "amorphous SiO₂ with 4.1 OH per nm²", "note": "1s of C in NEt3 (which has no bond to the surface), bonded to 3 H and C; counted from free NEt3's C bonded to 3 H and C; its sort is unchecked against measurements", "r²SCAN": 0.0, "HSE06": 0.0, "PBEsol": -0.06}, {"member": "α-cristobalite SiO₂(101) with 4.9 single silanols per nm²", "note": "1s of C in NEt3 (which has no bond to the surface), bonded to 3 H and C; counted from free NEt3's C bonded to 3 H and C; its sort is unchecked against measurements", "r²SCAN": 0.03, "HSE06": 0.03, "PBEsol": -0.03}], "agreement": {"margin": 0.1, "all methods": {"on_each_member's_sign": {"agree": 5, "disagree": 0, "too_close_to_tell": 5}, "on_each_pair's_order": {"agree": 34, "disagree": 0, "too_close_to_tell": 11}}, "PBEsol against r²SCAN": {"on_each_member's_sign": {"agree": 6, "disagree": 0, "too_close_to_tell": 4}, "on_each_pair's_order": {"agree": 35, "disagree": 0, "too_close_to_tell": 10}, "mean_difference": -0.035, "mean_absolute_difference_as_percent_of_the_mean_size": 14.2, "mean_absolute_difference_in_changes_between_members_as_percent_of_their_mean_size": 8.3}, "RPBE against r²SCAN": {"on_each_member's_sign": {"agree": 5, "disagree": 0, "too_close_to_tell": 2}, "on_each_pair's_order": {"agree": 18, "disagree": 0, "too_close_to_tell": 3}, "mean_difference": -0.151, "mean_absolute_difference_as_percent_of_the_mean_size": 33.1, "mean_absolute_difference_in_changes_between_members_as_percent_of_their_mean_size": 9.8}, "HSE06 against r²SCAN": {"on_each_member's_sign": {"agree": 0, "disagree": 0, "too_close_to_tell": 3}, "on_each_pair's_order": {"agree": 0, "disagree": 0, "too_close_to_tell": 3}, "mean_difference": 0.00667, "mean_absolute_difference_as_percent_of_the_mean_size": null, "mean_absolute_difference_in_changes_between_members_as_percent_of_their_mean_size": null}}}, {"quantity": "shift from the substrate's own line, of a surface atom that the species has changed, in eV", "methods_and_checks": ["Plane-wave PAW DFT in VASP 6.6.1, as the difference of total energies with and without a core hole, corrected on a surface for the hole's periodic images. Each functional takes the same structure, which r²SCAN+rVV10 in our DFT code relaxed, mostly from a learned potential's proposal. Each element's binding energies are tied to one measured line, so the functionals' agreement on their size shows little, and it's their changes between members that test them. The runs have a frozen core, and on our test molecules r²SCAN's 2p shifts of Al, Si, P and S were on average 6 to 7% larger than all-electron PySCF's, by up to 0.6 eV, and some metals' were off by as large a share or more. A small shift whose initial- and final-state parts nearly cancel can be off by a larger one. A member with unlike atoms of an element gives the sort that its note names. Unless the quantity names an element, that atom can be of another element from one member to the next, as the one that binds comes first. Outside metals each face has its own zero, its vacuum level, so a change of binding energy between faces includes that of their potentials, and spectra wouldn't show it as it stands. Members can differ in their site and coverage, and their own records have the known errors."], "members": [{"member": "bare Co(0001)", "note": "2p3/2 of surface Co bonded to 9 Co, and to N of the species; its own record has a doubt; its sort is unchecked against measurements", "r²SCAN": -0.16, "RPBE": -0.21, "PBEsol": -0.2}, {"member": "bare Ru(0001)", "note": "3d5/2 of surface Ru bonded to 9 Ru, and to N of the species; its sort is unchecked against measurements", "r²SCAN": -0.24, "RPBE": -0.24, "PBEsol": -0.2}, {"member": "Ru(0001), with a quarter layer of O in hcp hollows (2×2)", "note": "3d5/2 of surface Ru bonded to H and 9 Ru; its sort is unchecked against measurements", "r²SCAN": -0.45, "RPBE": -0.43, "PBEsol": -0.4}, {"member": "bare Mo(110)", "note": "3d5/2 of surface Mo bonded to 10 Mo, and to N of the species; its sort is unchecked against measurements", "r²SCAN": -0.1, "RPBE": -0.12, "PBEsol": -0.11}, {"member": "bare W(110)", "note": "4f7/2 of surface W bonded to 10 W, and to N of the species; its sort is unchecked against measurements", "r²SCAN": -0.11, "RPBE": -0.1, "PBEsol": -0.09}, {"member": "bare TiN(100)", "note": "2p3/2 of surface Ti bonded to 5 N, and to N of the species; its sort is unchecked against measurements", "r²SCAN": 0.18, "RPBE": 0.14, "PBEsol": 0.15}, {"member": "hydroxylated monoclinic HfO₂(-111), with 2.3 terminal OH and 2.3 bridging OH per nm²", "note": "4f7/2 of surface Hf bonded to 6 O, and to N of the species; its sort is unchecked against measurements", "r²SCAN": 0.23, "HSE06": 0.27, "PBEsol": 0.21}], "agreement": {"margin": 0.1, "all methods": {"on_each_member's_sign": {"agree": 5, "disagree": 0, "too_close_to_tell": 2}, "on_each_pair's_order": {"agree": 15, "disagree": 0, "too_close_to_tell": 6}}, "PBEsol against r²SCAN": {"on_each_member's_sign": {"agree": 5, "disagree": 0, "too_close_to_tell": 2}, "on_each_pair's_order": {"agree": 15, "disagree": 0, "too_close_to_tell": 6}, "mean_difference": 0.00143, "mean_absolute_difference_as_percent_of_the_mean_size": 14.3, "mean_absolute_difference_in_changes_between_members_as_percent_of_their_mean_size": 15.3}, "RPBE against r²SCAN": {"on_each_member's_sign": {"agree": 4, "disagree": 0, "too_close_to_tell": 2}, "on_each_pair's_order": {"agree": 11, "disagree": 0, "too_close_to_tell": 4}, "mean_difference": -0.0133, "mean_absolute_difference_as_percent_of_the_mean_size": 11.3, "mean_absolute_difference_in_changes_between_members_as_percent_of_their_mean_size": 14.4}}}, {"quantity": "N 1s binding energy from the clean face's vacuum level, in eV", "methods_and_checks": ["Plane-wave PAW DFT in VASP 6.6.1, as the difference of total energies with and without a core hole, corrected on a surface for the hole's periodic images. Each functional takes the same structure, which r²SCAN+rVV10 in our DFT code relaxed, mostly from a learned potential's proposal. Each element's binding energies are tied to one measured line, so the functionals' agreement on their size shows little, and it's their changes between members that test them. The runs have a frozen core, and on our test molecules r²SCAN's 2p shifts of Al, Si, P and S were on average 6 to 7% larger than all-electron PySCF's, by up to 0.6 eV, and some metals' were off by as large a share or more. A small shift whose initial- and final-state parts nearly cancel can be off by a larger one. A member with unlike atoms of an element gives the sort that its note names. Unless the quantity names an element, that atom can be of another element from one member to the next, as the one that binds comes first. Outside metals each face has its own zero, its vacuum level, so a change of binding energy between faces includes that of their potentials, and spectra wouldn't show it as it stands. Members can differ in their site and coverage, and their own records have the known errors."], "members": [{"member": "hydroxylated monoclinic HfO₂(-111), with 2.3 terminal OH and 2.3 bridging OH per nm²", "note": "1s of N in NEt3, bonded to 3 C, and to Hf of the surface; its sort is unchecked against measurements", "r²SCAN": 404.57, "HSE06": 404.66, "PBEsol": 404.68}, {"member": "amorphous SiO₂ with 4.1 OH per nm²", "note": "1s of N in NEt3 (which has no bond to the surface), bonded to 3 C; its sort is unchecked against measurements", "r²SCAN": 404.83, "HSE06": 404.89, "PBEsol": 404.96}, {"member": "α-cristobalite SiO₂(101) with 4.9 single silanols per nm²", "note": "1s of N in NEt3 (which has no bond to the surface), bonded to 3 C; its sort is unchecked against measurements", "r²SCAN": 405.17, "HSE06": 405.24, "PBEsol": 405.31}], "agreement": {"margin": 0.1, "all methods": {"on_each_member's_sign": {"agree": 3, "disagree": 0}, "on_each_pair's_order": {"agree": 3, "disagree": 0}}, "HSE06 against r²SCAN": {"on_each_member's_sign": {"agree": 3, "disagree": 0}, "on_each_pair's_order": {"agree": 3, "disagree": 0}, "mean_difference": 0.0733, "mean_absolute_difference_as_percent_of_the_mean_size": 0.0, "mean_absolute_difference_in_changes_between_members_as_percent_of_their_mean_size": 5.0}, "PBEsol against r²SCAN": {"on_each_member's_sign": {"agree": 3, "disagree": 0}, "on_each_pair's_order": {"agree": 3, "disagree": 0}, "mean_difference": 0.127, "mean_absolute_difference_as_percent_of_the_mean_size": 0.0, "mean_absolute_difference_in_changes_between_members_as_percent_of_their_mean_size": 5.0}}}, {"quantity": "C 1s binding energy from the clean face's vacuum level, in eV", "methods_and_checks": ["Plane-wave PAW DFT in VASP 6.6.1, as the difference of total energies with and without a core hole, corrected on a surface for the hole's periodic images. Each functional takes the same structure, which r²SCAN+rVV10 in our DFT code relaxed, mostly from a learned potential's proposal. Each element's binding energies are tied to one measured line, so the functionals' agreement on their size shows little, and it's their changes between members that test them. The runs have a frozen core, and on our test molecules r²SCAN's 2p shifts of Al, Si, P and S were on average 6 to 7% larger than all-electron PySCF's, by up to 0.6 eV, and some metals' were off by as large a share or more. A small shift whose initial- and final-state parts nearly cancel can be off by a larger one. A member with unlike atoms of an element gives the sort that its note names. Unless the quantity names an element, that atom can be of another element from one member to the next, as the one that binds comes first. Outside metals each face has its own zero, its vacuum level, so a change of binding energy between faces includes that of their potentials, and spectra wouldn't show it as it stands. Members can differ in their site and coverage, and their own records have the known errors."], "members": [{"member": "hydroxylated monoclinic HfO₂(-111), with 2.3 terminal OH and 2.3 bridging OH per nm²", "note": "1s of C in NEt3, bonded to 2 H, N and C; its sort is unchecked against measurements", "r²SCAN": 290.57, "HSE06": 290.63, "PBEsol": 290.56}, {"member": "amorphous SiO₂ with 4.1 OH per nm²", "note": "1s of C in NEt3 (which has no bond to the surface), bonded to 2 H, N and C; its sort is unchecked against measurements", "r²SCAN": 291.28, "HSE06": 291.32, "PBEsol": 291.28}, {"member": "α-cristobalite SiO₂(101) with 4.9 single silanols per nm²", "note": "1s of C in NEt3 (which has no bond to the surface), bonded to 2 H, N and C; its sort is unchecked against measurements", "r²SCAN": 291.52, "HSE06": 291.56, "PBEsol": 291.52}], "agreement": {"margin": 0.1, "all methods": {"on_each_member's_sign": {"agree": 3, "disagree": 0}, "on_each_pair's_order": {"agree": 3, "disagree": 0}}, "HSE06 against r²SCAN": {"on_each_member's_sign": {"agree": 3, "disagree": 0}, "on_each_pair's_order": {"agree": 3, "disagree": 0}, "mean_difference": 0.0467, "mean_absolute_difference_as_percent_of_the_mean_size": 0.0, "mean_absolute_difference_in_changes_between_members_as_percent_of_their_mean_size": 2.1}, "PBEsol against r²SCAN": {"on_each_member's_sign": {"agree": 3, "disagree": 0}, "on_each_pair's_order": {"agree": 3, "disagree": 0}, "mean_difference": -0.00333, "mean_absolute_difference_as_percent_of_the_mean_size": 0.0, "mean_absolute_difference_in_changes_between_members_as_percent_of_their_mean_size": 1.1}}}]}